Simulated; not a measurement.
{"material": "Pca2₁ HfO₂(100) on P4₂/mnm MoO₂(001)", "what": "A dielectric film's permittivity, and the inverse capacitance of its ideal interface, calculated in r²SCAN+rVV10", "check_against_measurements": "The interface capacitance from this method failed its check against measurements, so it is only an ideal, abrupt interface's and shouldn't be taken for a real device's. On six measured capacitors it did worse than guessing, being about 60 m²/F too low for two of amorphous Al₂O₃, for which sapphire stood in, and from 7 too low to 9 too high for the others. The permittivities were far better than guessing, but also missed the bars that were set beforehand: the static one through a few crystals with soft modes, and the electronic one narrowly.", "cell": {"method": "Both lattices are from r²SCAN+rVV10 in VASP, and the electrode is strained to fit the film. This is the pair's smallest fit, whose faces needn't be those that would grow. The learned potential PET-MAD, with D3's dispersion, relaxed 32 placings and chose the endings and how the two lie. r²SCAN+rVV10 in our DFT code then relaxed the stack to 0.01 eV/Å, within any symmetry that it nearly had, and with the electrode's last 3 Å held where that potential left it. The DFT runs have no spin. It wasn't searched for unstable modes, and nothing tests whether the two would react.", "film": {"bulk_lattice_lengths_A": [5.223, 5.015, 5.037], "atoms": 54, "thickness_between_outer_atoms_A": 22.9, "plane_at_the_interface_before_relaxing": "1 O"}, "electrode": {"bulk_lattice_lengths_A": [4.912, 4.912, 2.706], "atoms": 27, "thickness_between_outer_atoms_A": 10.8, "plane_at_the_interface_before_relaxing": "1 Mo and 2 O", "strain_in_the_plane": "+2.5% and +2.1%"}, "shortest_distance_across": "2.03 Å, from the electrode's Mo to the film's O"}, "definitions": "The permittivity is along the film's normal. For a film of thickness t, 1/C per area is t/(ε ε₀) plus this one interface's inverse capacitance, and a capacitor's other interface adds its own. t counts from where the film would begin if all its atoms had the density of its middle, and each Å by which that plane is moved into the film adds 11.29/ε m²/F. A negative value only means that the film acts thinner than t. The added oxide thickness is the same quantity in Å of SiO₂. The electrode's imperfect screening is included. A small part of that, the Fermi level's rise within its bands, was worked out from its levels outside the program. Here t counts from 0.64 Å above the electrode's highest atom. Our DFT code's own output counts t from the input's dielectric_boundary, midway between the two sides, and lacks that small part, so it prints another value.", "with_relaxed_ions": {"method": "r²SCAN+rVV10, on 5×5 k-points with 0.15 eV of Gaussian smearing. A charged sheet over the film draws in 3×10¹² electrons per cm², and the values come from a straight line through the potential's change in the film. The ions relax in its field, at 0 K, with the film free along its normal and in shear but clamped in its plane. Constant forces cancel those that the first relaxation left.", "program": "Our DFT code (PAW, 500 eV)", "known_error": "The permittivity was a median of 4% from measurements at room temperature, on 39 crystals, but four of the five measured above 30 came out 18 to 110% too high. The inverse capacitance failed its check, and in trials on about 40 stacks a thicker film, a tighter relaxation or an electrode's finer k-mesh moved it by up to 0.8 m²/F, but for one that then fell into another structure.", "errors_from_the_lines_bend_and_any_leak_alone": {"permittivity": 0.1, "inverse_capacitance_m2_per_F": 0.05}, "static_permittivity": 18.5, "inverse_interface_capacitance_m2_per_F": 1.9, "added_oxide_thickness_A": 0.6}, "with_frozen_ions": {"method": "r²SCAN+rVV10, on 5×5 k-points with 0.15 eV of Gaussian smearing. A charged sheet over the film draws in 3×10¹² electrons per cm², and the values come from a straight line through the potential's change in the film. The ions are frozen.", "program": "Our DFT code (PAW, 500 eV)", "known_error": "The permittivity was 5% too high on average, against 36 measured crystals. This inverse capacitance wasn't compared with measurements. A k-mesh twice as fine moved it by up to 0.3 m²/F on ten electrodes. VASP repeated it within 0.5 on five of the six stacks that had a value in both codes.", "errors_from_the_lines_bend_and_any_leak_alone": {"permittivity": 0.02, "inverse_capacitance_m2_per_F": 0.1}, "electronic_permittivity": 4.63, "inverse_interface_capacitance_m2_per_F": 4.0, "added_oxide_thickness_A": 1.4}, "bulk_crystal": {"method": "The dielectric response of the film's bulk crystal in r²SCAN+rVV10, along the film's normal, at 0 K and in a fixed cell", "program": "our DFT code", "known_error": "Against measurements, the electronic value was 5% too high on average (41 crystals). The static one was a median of 5% off (43), but up to 60% too high where a mode is soft, and over three times too high in rutile.", "pressure_at_this_lattice_GPa": 0.8, "static_permittivity": 18.5, "electronic_permittivity": 4.67}, "structure": {"about": "As relaxed above. The first 54 atoms are the film's.", "cell_in_the_plane_A": [[5.015, 0.0], [0.0, 5.037]], "symbols": "O O Hf Hf O O O O Hf Hf O O O O Hf Hf O O O O Hf Hf O O O O Hf Hf O O O O Hf Hf O O O O Hf Hf O O O O Hf Hf O O O O Hf Hf O O Mo O O Mo O O Mo O O Mo O O Mo O O Mo O O Mo O O Mo O O Mo O O", "positions_A": "0.05 3.86 40.83; 2.50 1.16 40.64; 1.24 2.58 39.90; 3.83 5.03 39.72; 2.75 3.47 39.02; 0.12 1.31 38.79; 0.15 3.82 38.24; 2.78 0.87 37.91; 3.85 2.55 37.31; 1.22 5.05 37.00; 2.22 3.32 36.40; 4.88 1.29 36.01; 4.86 3.80 35.67; 2.21 0.77 35.23; 1.19 2.55 34.68; 3.86 0.02 34.35; 2.87 3.27 33.80; 0.20 1.28 33.33; 0.21 3.80 33.08; 2.87 0.74 32.59; 3.86 2.55 32.05; 1.19 0.02 31.72; 2.18 3.25 31.19; 4.84 1.28 30.68; 4.84 3.80 30.48; 2.17 0.73 29.96; 1.19 2.55 29.43; 3.87 0.03 29.10; 2.88 3.24 28.57; 0.22 1.28 28.05; 0.22 3.80 27.86; 2.88 0.73 27.34; 3.87 2.54 26.81; 1.19 0.03 26.48; 2.18 3.25 25.95; 4.84 1.28 25.44; 4.84 3.80 25.22; 2.18 0.74 24.73; 1.19 2.54 24.19; 3.86 0.03 23.86; 2.86 3.27 23.31; 0.21 1.28 22.85; 0.19 3.80 22.57; 2.87 0.77 22.11; 3.85 2.54 21.55; 1.21 5.06 21.24; 2.21 3.31 20.65; 4.90 1.29 20.28; 4.88 3.85 19.85; 2.22 0.87 19.52; 1.20 2.48 18.87; 3.87 0.11 18.63; 2.46 3.80 18.02; 4.53 1.87 17.89; 3.39 2.91 6.24; 2.09 1.59 6.00; 4.70 4.22 6.00; 0.89 0.39 7.34; 4.51 1.80 7.35; 2.28 4.02 7.35; 3.39 2.91 8.66; 1.99 1.50 8.64; 4.79 4.33 8.64; 0.88 0.38 9.85; 4.50 1.82 9.98; 2.30 4.02 9.98; 3.35 2.87 11.30; 1.98 1.49 11.32; 4.86 4.39 11.33; 0.88 0.38 12.82; 4.48 1.84 12.69; 2.31 3.99 12.70; 3.40 2.93 14.06; 1.99 1.48 14.06; 4.78 4.33 14.07; 0.91 0.38 15.30; 4.53 1.79 15.31; 2.25 4.02 15.37; 3.40 2.84 16.50; 2.01 1.54 16.79; 4.70 4.38 16.82"}, "run_times": ["structure search with the learned potential PET-MAD and D3 (81 atoms): 194 s on 16 vCPUs (Intel Xeon).", "r²SCAN+rVV10 relaxation of the stack in our DFT code (81 atoms): 491 s on 16 vCPUs (AMD EPYC).", "r²SCAN+rVV10 gating of the stack with frozen ions in our DFT code (81 atoms): 438 s on 16 vCPUs (AMD EPYC).", "r²SCAN+rVV10 gating of the stack with relaxed ions in our DFT code (81 atoms): 1,225 s on 32 vCPUs (AMD EPYC).", "r²SCAN+rVV10 dielectric response of the bulk crystal in our DFT code (12 atoms): 57 s on 16 vCPUs (AMD EPYC)."]}